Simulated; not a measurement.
{"material": "anatase TiO₂ with 1 Y for Ti and 1 Cl for O in 8 formula units, in the lowest arrangement found, stress-free", "wanted": "its permittivity, soft modes and gap, as a capacitor's dielectric", "series": ["anatase TiO₂ with 1 M for Ti and 1 Cl for O in 8 formula units, in the lowest arrangement found, stress-free: M changes", "anatase TiO₂ with 1 Y for Ti in 8 formula units, made neutral, in the lowest arrangement found, stress-free: what makes it neutral changes", "anatase TiO₂ with n times 1 Y for Ti and 1 Cl for O, in the lowest arrangement found, stress-free: the share changes"], "method": "Plane-wave PAW DFT in VASP 6.6.1 (a patched build, r10), at 0 K and without spin, in a neutral periodic cell, Ti₇YO₁₅Cl. It has a cutoff of 600 eV, mostly the GW potentials, a correction for Pulay stress, and 8 k-points, moved a quarter of a step off Γ. The learned potential PET-MAD relaxed all 5 distinct arrangements of the added and missing atoms. It then searched for distortions from 184 shaken starts, and PBEsol relaxed its lowest 7 minima and went on from the lowest. The arrangements had two searches, of which the second and longer favoured symmetric ones, and replaced the first only if PBEsol put it 3 meV per formula unit lower. Each functional relaxed the atoms and the lattice itself, and went on downhill wherever a vibration at Γ was unstable, alone or with a strain, whose stiffness was taken from the learned potential. So only distortions with this cell's period were tried. Force constants are by central differences: along all 69 directions in PBEsol, and along the soft and polar ones (16 in r²SCAN+rVV10 and 29 in the LDA) in the others, with PBEsol's between the rest. Optical permittivities and Born charges are by perturbation theory, which VASP doesn't have for meta-GGAs. So each permittivity that is labelled r²SCAN+rVV10 has that functional's structure and forces, but PBEsol's optical part and Born charges on that structure. For fields of 1 MV/cm, the atoms are relaxed at fixed strain under the field's forces on their zero-field Born charges, with the symmetry that the field leaves. Gaps are on a finer mesh through Γ. A hybrid's is for the r²SCAN+rVV10 structure, as PBEsol's gap there plus the hybrid's change from it on a coarse mesh. The dielectric-dependent hybrid is PBE0 with its share of exact exchange set to 1 over PBEsol's mean optical permittivity there.", "definitions": "Permittivities are relative and at fixed strain, for one domain with classical ions at 0 K, and have no part from moving walls, hopping defects or carriers. a, b and c are the conventional axes of the ideal anatase structure, as this cell deforms them. Where it shears them, values along a, b and c are along the three perpendicular directions that lie nearest to them. A mean is a third of the trace. A numerical range is for every force constant being 0.1 eV/Å² stiffer or softer, and a permittivity is given as over a value where a direction that carries a dipole is too flat to resolve. The permittivity between two fields is the change in electric displacement over the change in field, each applied to the relaxed cell. An axis's soft mode is the lowest transverse vibration that gives at least a tenth of the ions' permittivity along it, or else the one that gives most. Where several give about a tenth, a slight change in the forces can change which that is. A negative frequency is an imaginary one. A polar distortion is one that allows a polarisation which the ions on their ideal sites wouldn't, and may be only a dopant's off-centring. Shifts are from the nearest ideal sites, less the anions' mean shift. Their polarisation has no part from the electrons, and includes that of the atoms that move around a dopant or vacancy, which isn't ferroelectricity. Space groups hold within 0.012 Å, and coordinations are Hoppe's effective ones. A cell's framework is the bonds of the cations on Ti's sites, up to 1.3 times each one's mean length. The cell counts as its phase while it keeps most of the ideal framework's bonds, gains few others, and keeps roughly its shape, so it may be tilted, distorted, or rebuilt around a dopant.", "known_errors": ["Against measurements, where the first method is judged by marks that were set beforehand. In these checks alone, a cell with any polar distortion counts as having a 1/ε of 0, since none of the measured crystals is ferroelectric.", "1/ε of rutile, anatase, SnO₂ and GeO₂ at room temperature, in r²SCAN+rVV10, PBEsol and the LDA: 7 values are off by a mean 27%, 31% and 21%, or with signs −23%, −31% and −19% (mark 20%). That misses.", "1/ε of rutile, titanates and BaZrO₃ under 50 K, in r²SCAN+rVV10, PBEsol and the LDA: 6 values are off by a mean 32%, 49% and 31%, or with signs −27%, −49% and −2.7% (mark 20%). That misses.", "1/ε between undoped oxides or their axes, in r²SCAN+rVV10, PBEsol and the LDA: 20 changes are off by 23%, 24% and 26% of their mean size (mark 50%); the sign is right in 20, 20 and 20 of 20 (mark 80%). That passes. Scored again afterwards, with each polar cell's own permittivity: 20 changes are off by 24%, 26% and 26% of their mean size; the sign is right in 20, 19 and 20 of 20.", "1/ε with doping or alloying, in rutile, perovskites and MgO, where Al in rutile has only a sign, in r²SCAN+rVV10, PBEsol and the LDA: 7 changes are off by 132%, 122% and 136% of their mean size (mark 50%); the sign is right in 8, 5 and 7 of 10 (mark 80%). That misses. Scored again afterwards, with each polar cell's own permittivity: 7 changes are off by 62%, 72% and 63% of their mean size; the sign is right in 8, 6 and 7 of 10.", "SrTiO₃'s permittivity between ±1 MV/cm at room temperature, from a fit that is probably extrapolated, and which of two directions in rutile a field lowers more, in r²SCAN+rVV10, PBEsol and the LDA: 1 value is off by 39%, 54% and 17%, or with signs 39%, 54% and 17% (mark 30%); the sign is right in 1, 1 and 1 of 1 (mark 100%). That misses.", "Undoped oxides' soft modes at room temperature, in r²SCAN+rVV10, PBEsol and the LDA: 11 values are off by a mean 17%, 27% and 15%, or with signs −14%, −27% and −9% (mark 15%). That misses.", "Undoped oxides' lattice constants at room temperature, in r²SCAN+rVV10, PBEsol and the LDA: 12 values are off by a mean 0.2%, 0.3% and 1.2%, or with signs −0.2%, −0.3% and −1.2% (mark 0.5%). That passes.", "Undoped oxides' optical permittivity, which for the first method is PBEsol's on its structure, in r²SCAN+rVV10, PBEsol and the LDA: 7 values are off by a mean 15%, 16% and 15%, or with signs 15%, 16% and 15% (mark 10%). That misses.", "Undoped oxides' gaps, mostly optical ones, in HSE06, the dielectric-dependent hybrid, r²SCAN+rVV10, PBEsol and the LDA: 18 values are off by a mean 8%, 6%, 29%, 42% and 40%, or with signs −2.6%, 3.0%, −29%, −42% and −40% (mark 10%); 11 changes are off by 38%, 20%, 38%, 48% and 43% of their mean size (mark 50%); the sign is right in 10, 11, 10, 9 and 10 of 11 (mark 80%). That passes.", "A ferroelectric cell's permittivity is that of one frozen domain. So a dopant or strain that makes it more polar can lower it here, and yet raise it at room temperature, by bringing the Curie point nearer. No such permittivity has a check against measurements.", "A finer k-mesh moved a soft mode's force constant by up to 0.1 eV/Å² in rutile, anatase and SrTiO₃, which is about 3% of a permittivity of 100, and 30% of one of 1,000. Equivalent axes can differ by as much. Four cases were repeated whole on finer meshes, which moved their gaps by under 1%.", "In the first 63 repeats in Quantum ESPRESSO, with other potentials, PBEsol's 1/ε differed by a median 3%. Soft crystals differed more: KTaO₃'s permittivity was about 330 here and 2,500 there, and BaO's 109 and 75.", "A doped cell is one arrangement, and not an average over them. So the arrangement, and the cell's shape, can decide the sign of a change, and of a trend with the share.", "The learned potential slightly favours polar forms. Of the first 135 cells that were searched again from another seed, two ended lower, by 1 and 4 meV per formula unit. "], "doubts": ["Some of these results are doubtful; see the notes after them."], "static_permittivity_along_a_b_c": {"r²SCAN+rVV10": [210, 40.9, 26.6], "LDA": [61.6, 80.5, 25.2]}, "mean_static_permittivity": {"r²SCAN+rVV10": 92.7, "LDA": 55.8}, "principal_static_permittivities": {"r²SCAN+rVV10": [23.8, 43.7, 210], "LDA": [24.6, 61.6, 81.2]}, "optical_permittivity_along_a_b_c": {"LDA": [6.17, 6.35, 5.95]}, "soft_mode_along_a_b_c_per_cm": {"r²SCAN+rVV10": [30, 142, 336], "LDA": [55, 51, 355]}, "its_share_of_the_ions'_permittivity": {"r²SCAN+rVV10": [0.63, 0.16, 0.19], "LDA": [0.26, 0.22, 0.4]}, "gap_eV": {"r²SCAN+rVV10": 2.7, "LDA": 2.28, "HSE06": 3.87, "dielectric-dependent hybrid": 3.83}, "dielectric-dependent_hybrid's_share_of_exact_exchange": 0.167, "space_group": {"r²SCAN+rVV10": "Cm, with a polar distortion", "PBEsol": "P1, with a polar distortion", "LDA": "P1, with a polar distortion"}, "a_b_c_A": {"r²SCAN+rVV10": [3.849, 3.851, 9.984], "LDA": [3.822, 3.783, 9.901]}, "angles_deg": {"r²SCAN+rVV10": [86.7, 90.0, 90.0], "LDA": [87.0, 89.3, 90.0]}, "volume_per_formula_unit_A3": {"r²SCAN+rVV10": 36.93, "LDA": 35.74}, "mean_polar_shift_of_Ti_along_a_b_c_A": {"r²SCAN+rVV10": [0.0, 0.055, 0.014], "LDA": [0.021, 0.059, 0.018]}, "polarisation_of_the_ions'_shifts_by_formal_charges_uC_per_cm2": {"r²SCAN+rVV10": 7.2, "LDA": 8.6}, "what_explains_them_in_r²SCAN+rVV10": {"by_element": {"Ti": {"mean_bond_A": 1.94, "shortest_bond_A": 1.82, "coordination": 5.4, "largest_shift_A": 0.32}, "Y": {"mean_bond_A": 2.224, "shortest_bond_A": 2.137, "coordination": 5.8, "largest_shift_A": 0.28}, "O": {"largest_shift_A": 0.47}, "Cl": {"largest_shift_A": 1.09}}, "framework's_bonds": {"ideal": 48, "lost": 1, "new": 0}, "valence_edge": {"over_the_mean_potential_at_the_oxygen_cores_eV": 122.23, "elements'_shares": {"O": 0.93}}, "conduction_edge": {"over_the_mean_potential_at_the_oxygen_cores_eV": 124.94, "elements'_shares": {"Ti": 0.96}}}, "changes": {"from": "anatase TiO₂, stress-free", "1000 over the mean static permittivity": {"r²SCAN+rVV10": -10.2, "LDA": -4.5, "methods_agree_on_the_sign": "yes"}, "the permittivity between fields of ±1 MV/cm along the most polarisable axis": {"r²SCAN+rVV10": 24.6, "LDA": 3.2, "methods_agree_on_the_sign": "yes"}, "the gap, in eV": {"r²SCAN+rVV10": 0.15, "LDA": 0.17, "HSE06": 0.18, "dielectric-dependent hybrid": 0.33, "methods_agree_on_the_sign": "yes"}}, "r²SCAN+rVV10_structure": {"cell_A": [[3.849, 3.849, 0.112], [3.849, -3.849, -0.112], [0.0, -0.279, -9.98]], "fractional_positions": {"Ti": "0.9966 0.4962 0.5049; 0.5038 0.0034 0.5049; 0.2346 0.2339 0.2654; 0.2464 0.7536 0.7349; 0.7507 0.2493 0.7398; 0.7661 0.7654 0.2654; 0.5264 0.4736 0.9791", "Y": "0.0322 0.9678 0.9985", "O": "0.9324 0.4804 0.3062; 0.0083 0.4914 0.6979; 0.0131 0.9869 0.7682; 0.5196 0.0676 0.3062; 0.3124 0.2492 0.0682; 0.2340 0.2469 0.4604; 0.5086 0.9917 0.6979; 0.9926 0.0074 0.2244; 0.2540 0.7460 0.5342; 0.2880 0.7120 0.9261; 0.5153 0.4847 0.7767; 0.7395 0.2605 0.5419; 0.7508 0.6876 0.0682; 0.7531 0.7660 0.4604; 0.7607 0.2393 0.9348", "Cl": "0.3609 0.6391 0.2353"}}, "notes_on_the_results": {"doubts": ["In r²SCAN+rVV10 and PBEsol a vibration that carries a dipole is so soft that the static permittivity along a (the most polarisable axis in PBEsol) is uncertain by more than 20%.", "The functionals differ more than twofold on the static permittivity along a (the most polarisable axis in PBEsol).", "The functionals end in different space groups, which adds to their differences.", "In PBEsol a field of 1 MV/cm seems to switch the cell to another polarisation or form, which may even lie slightly lower, so the permittivity between the fields includes that jump, and may not be reversible.", "In r²SCAN+rVV10, PBEsol and the LDA the cell is polar, so its permittivity may be a frozen ferroelectric's, and far from that at room temperature."]}, "run_times": ["a search with the learned potential PET-MAD (24 atoms): 107 s on 16 vCPUs (Intel Xeon).", "a search with the learned potential PET-MAD (24 atoms): 179 s on 32 vCPUs (AMD EPYC).", "PBEsol relaxation in VASP, 9 runs (24 atoms): 197 to 444 s each on 16 vCPUs (AMD EPYC, Intel Xeon).", "PBEsol forces on displaced atoms in VASP, 10 runs (24 atoms): 778 to 1,585 s each on 16 vCPUs (AMD EPYC, Intel Xeon).", "r²SCAN+rVV10 relaxation in VASP (24 atoms): 1,517 s on 16 vCPUs (Intel Xeon).", "PBEsol permittivity and Born charges by perturbation theory in VASP, 2 runs (24 atoms): 580 to 989 s each on 16 vCPUs (AMD EPYC).", "r²SCAN+rVV10 forces on displaced atoms in VASP, 2 runs (24 atoms): 1,302 to 1,414 s each on 16 vCPUs (AMD EPYC, Intel Xeon).", "r²SCAN+rVV10 relaxation under constant forces in VASP, 2 runs (24 atoms): 343 to 1,300 s each on 16 vCPUs (AMD EPYC).", "r²SCAN+rVV10 levels on a fine mesh in VASP (24 atoms): 552 s on 16 vCPUs (AMD EPYC).", "PBEsol relaxation under constant forces in VASP, 2 runs (24 atoms): 242 to 525 s each on 16 vCPUs (AMD EPYC).", "PBEsol levels on a fine mesh in VASP, 2 runs (24 atoms): 343 to 400 s each on 16 vCPUs (AMD EPYC, Intel Xeon).", "LDA relaxation in VASP (24 atoms): 332 s on 16 vCPUs (Intel Xeon).", "LDA forces on displaced atoms in VASP, 8 runs (24 atoms): 97 to 633 s each on 16 vCPUs (AMD EPYC, Intel Xeon).", "LDA permittivity and Born charges by perturbation theory in VASP (24 atoms): 593 s on 16 vCPUs (AMD EPYC).", "LDA relaxation under constant forces in VASP, 2 runs (24 atoms): 177 to 238 s each on 16 vCPUs (AMD EPYC).", "LDA levels on a fine mesh in VASP (24 atoms): 316 s on 16 vCPUs (AMD EPYC).", "HSE06 single point in VASP (24 atoms): 699 s on 32 vCPUs (Intel Xeon).", "dielectric-dependent hybrid single point in VASP (24 atoms): 839 s on 32 vCPUs (AMD EPYC)."]}